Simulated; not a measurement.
{"formula": "Ni2RhZn3", "space_group": "Cmmm", "property": "Bader charges", "method": {"name": "r²SCAN, with Bader's analysis of the density", "program": "our DFT code", "known_error": "In our tests on over 100 crystals, our DFT code's and VASP's mean charges of an element differed by 0.01 e in the median, and by about 0.3 e at most, in perchlorates, where our DFT code's match a calculation with all the electrons."}, "notes": ["Sites are numbered by element in the order of the structure's list, and are given only where an element's atoms differ by 0.05 e or more.", "A Bader charge is not an oxidation state: in a salt it's usually smaller, and in an alloy it also counts how the atoms share the space.", "Our own script averages the atoms' charges, and gives any maximum of the density on a bond between two like atoms of a non-metal or metalloid to those atoms.", "Electrons between the atoms, as in an electride, count as an atom's unless the density has a maximum there."], "values": {"mean_charges_e": {"Ni": -0.19, "Rh": -0.58, "Zn": 0.32}, "charges_of_unlike_sites_e": {"Ni1": -0.23, "Ni2": -0.13, "Ni3": -0.19}, "mean_basin_volumes_Å3": {"Ni": 12.1, "Rh": 16.1, "Zn": 10.9}}, "structure": {"cell": {"a": 4.107, "b": 12.32, "c": 5.769}, "sites": [["Ni", "2a", 0, 0, 0], ["Ni", "2d", 0, 0, 0.5], ["Ni", "4i", 0, 0.3335, 0], ["Rh", "4j", 0, 0.3355, 0.5], ["Zn", "4l", 0, 0.5, 0.2418], ["Zn", "8n", 0, 0.1648, 0.2405]], "relaxed_in": "r²SCAN", "starting_structure": "a calculated one from the Alexandria database"}, "ground_state": {"method": "r²SCAN", "program": "our DFT code", "energy_above_hull_meV_per_atom": 0, "magnetic_order": "none"}, "run_times": {"this_property": ["Our DFT code, r²SCAN single point with Bader charges (12 atoms, 576 k-points): 78 s on 4 vCPUs (AMD EPYC)."]}}